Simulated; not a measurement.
{"formula": "Co4Ni", "space_group": "I4/m", "property": "surface energy and work function", "of": {"face": "(1 0 1)", "termination": "Co, with Co at 0.59 Å and Ni at 1.19 Å beneath it as cut"}, "method": {"name": "r²SCAN on a slab", "program": "dft", "known_error": "In our r²SCAN tests on four faces of Fe and Ni, work functions were 0.25 to 1.0 eV too low, and Fe's mean surface energy matched measurement; other magnets' are untested."}, "notes": ["The slab was started in the crystal's magnetic order, and no other was tried at the face.", "The surface stress is rough: in our test on one face of a metal, it went from 0.8 to 1.9 N/m with the mesh and the thickness.", "The moments are sizes, for each element's outermost atoms, however deep those lie. Each is within a sphere whose radius is about 0.4 of its atom's shortest bond, so a change in that bond at the face changes the value by that alone.", "The cut breaks 49.9 Co–Co (2.46 to 2.48 Å) and 22.2 Co–Ni (2.47 Å) bonds per nm², for the two new faces together.", "The slab is bare and stoichiometric. A learned potential (PET-OMat) chose its cut and starting positions, from which r²SCAN relaxed it. A reconstruction may have been missed, and no other thickness was tried.", "The remaining notes are on the crystal's structure and ground state.", "r²SCAN puts the magnetic metals Cr, Fe and Co too low in energy beside many of their compounds, so one that has been made can seem unstable, most of all where that element is among its competing phases.", "r²SCAN can give a metal moments that are too large, or that the real one lacks, and can choose the wrong order."], "values": {"surface_energy_J_per_m2": 2.71, "work_function_eV": 4.24, "tensile_surface_stress_averaged_over_directions_N_per_m": 1.1, "outer_atoms_move_out_from_slab_middle_A": {"Co": -0.17}, "moment_within_spheres_of_topmost_atoms_μB": {"Co": 2.11, "Ni": 0.77}, "their_moment_within_spheres_in_the_crystal_μB": {"Co": 1.97, "Ni": 0.73}}, "structure": {"cell": {"a": 5.51, "c": 3.525}, "sites": [["Co", "8h", 0.2011, 0.4001, 0], ["Ni", "2a", 0, 0, 0]], "relaxed_in": "r²SCAN", "starting_structure": "a calculated one from the Alexandria database", "slab": {"atoms": 20, "thickness_A": 11.9, "surface_cell": {"a": 4.28, "b": 4.28, "gamma": 80.2}}}, "ground_state": {"method": "r²SCAN", "program": "dft", "energy_above_hull_meV_per_atom": 27, "magnetic_order": "ferromagnetic"}, "notes_on_the_results": {"notes": ["Another cut of this face gives 2.74 J/m²."]}, "run_times": {"this_property": ["The learned potential PET-OMat, first guess at the structure, which DFT may not use (5 atoms): 14 s on 4 vCPUs (AMD EPYC).", "The learned potential PET-OMat, screening and relaxations of candidate slabs, 3 runs (at most 96 atoms): from 24 s (1 face) to 82 s (15 faces) on 16 vCPUs (AMD EPYC), summing to 2.3 min.", "r²SCAN relaxation in a fixed cell, 5 runs (spin-polarised, cell with vacuum): from 54 s (15 atoms, 121 k-points, 5 steps) to 3.1 min (40 atoms, 45 k-points, 4 steps) on 16 vCPUs (AMD EPYC), summing to 8.5 min.", "r²SCAN single point, 10 runs (spin-polarised): from 54 s (5 atoms, 3,861 k-points) to 4.0 min (40 atoms, 91 k-points, cell with vacuum) on 16 vCPUs (AMD EPYC), summing to 17 min.", "Together these used 7.4 vCPU-hours.", "These runs were for 5 cuts of its faces together."]}}